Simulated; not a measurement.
{"formula": "BaHgO2", "space_group": "P6_322", "property": "relaxed structure and formation energy", "method": {"name": "r²SCAN", "program": "our DFT code", "known_error": "On oxides and halides in our tests, it missed measured formation enthalpies by 0.07 eV per atom and volumes by 1% on average. Its competing phases and elements may have used any of our builds. Put on one zero, their energies agreed within 0.13 meV per atom in nine of ten, but about one magnetic run in fifty ended in another state."}, "notes": ["A learned potential took the relaxation's first steps, and DFT finished it. No distortion of lower symmetry was looked for, except any that an order of spins or orbitals brings, so the crystal may be unstable against one.", "The values with spin–orbit coupling rest on a further run, with no atom moved. All the others leave it out. In our tests on six compounds, our DFT code and VASP differed by 0.01 eV per atom on average in the coupling's effect on the formation energy.", "The hull is built from a list of measured and predicted phases of these elements, in the same method. Most of those were relaxed by a learned potential and then loosely by DFT, which in a few left the potential's cell as it was.", "A label such as Ba1 counts that element's sites, in the structure's order.", "The formation energy is relative to bcc Ba, solid Hg and O₂ molecules.", "A real form can lie above another if it is made at high pressure or temperature. DFT can also misrank two forms, as r²SCAN puts rutile above anatase, and hcp Co above bcc.", "The gap in r²SCAN is typically 20 to 30% too narrow, by our tests."], "values": {"formation_energy_eV_per_atom": -1.73, "energy_above_hull_meV_per_atom": 48, "cohesive_energy_eV_per_atom": 3.78, "band_gap_eV": 2.82, "gap_is_direct": false, "least_direct_gap_eV": 2.9, "density_g_per_cm3": 7.25, "volume_Å3_per_atom": 21.17, "magnetic_order": "none", "formation_energy_with_spin_orbit_eV_per_atom": -1.743, "band_gap_with_spin_orbit_eV": 2.78, "least_direct_gap_with_spin_orbit_eV": 2.87, "dimensions_of_bonding": 3, "is_polar": false, "nearest_neighbours_Å": {"Hg–O": 1.98, "Ba–O": 2.66}, "neighbours": {"Ba1": "6 O at 2.67 Å", "Ba2": "6 O (3 at 2.66 and 3 at 2.77 Å)", "Hg": "2 O at 1.98 Å (179° apart)", "O": "1 Hg at 1.98 Å and 3 Ba (1 at 2.66, 1 at 2.67 and 1 at 2.77 Å)"}, "shortest_distances_of_other_pairs_Å": {"Hg–Hg": 3.26, "Ba–Hg": 3.75, "Ba–Ba": 3.97}, "lowest_mixture_of_other_formulas": [{"formula": "Ba2HgO3", "space_group": "C2/c", "share_of_atoms": 0.75, "formation_energy_eV_per_atom": -2.007, "structure_is_by_analogy": true}, {"formula": "HgO", "space_group": "Pnma", "share_of_atoms": 0.25, "formation_energy_eV_per_atom": -0.403, "structure_is_from": "the Materials Project"}], "energy_above_that_mixture_meV_per_atom": -124}, "measured": ["Measured: volume 20.59 Å³/atom (diffraction)."], "structure": {"cell": {"a": 6.843, "c": 12.529}, "sites": [["Ba", "2a", 0, 0, 0], ["Ba", "4f", "1/3", "2/3", 0.0334], ["Hg", "6h", 0.8254, 0.6508, 0.25], ["O", "12i", 0.0377, 0.3509, 0.6109]], "relaxed_in": "r²SCAN", "before_relaxation": {"source": "a calculated one from the Materials Project", "space_group": "P6_322", "cell": {"a": 6.982, "c": 12.68}, "sites": [["Ba", "2a", 0, 0, 0], ["Ba", "4f", "1/3", "2/3", 0.0325], ["Hg", "6h", 0.8252, 0.6504, 0.25], ["O", "12i", 0.0373, 0.3499, 0.6098]]}}, "notes_on_the_results": {"notes": ["Through its 6 O, each Ba shares edges with 6 Ba. That count leaves out Hg.", "The crystal lies 48 meV per atom above another structure of this formula, one from the Materials Project in space group R-3m. That structure has a formation energy of −1.778 eV per atom and 23.9 Å³ per atom, and is listed with 4 atoms in its primitive cell. On its own mesh of k-points, that structure's gap is 2.9 eV in r²SCAN. The Materials Project or the COD lists a sample in that space group.", "The relaxed crystal is itself among the listed phases, one from the Materials Project, and the Materials Project or the COD lists a sample in its space group.", "No moments survive from a start with parallel spins.", "The band gap is indirect, from a point near k = (0, 0, 0.42) to Γ. At their nearest, the two edges' k-points lie 0.21 Å⁻¹ apart. The least direct gap lies at Γ. Here k is in the reciprocal axes of the conventional cell."]}, "run_times": {"relaxation_and_ground_state": ["Our DFT code, r²SCAN single point, 3 runs (24 atoms): from 17 s (18 k-points) to 32 s (32 k-points, spin-polarised) on 4 vCPUs (AMD EPYC), summing to 77 s.", "Our DFT code, r²SCAN relaxation (24 atoms, 32 k-points, 4 steps): 10 s on 16 vCPUs (AMD EPYC).", "Our DFT code, r²SCAN single point with band energies (24 atoms, 32 k-points, bands at 22 k-points): 14 s on 16 vCPUs (AMD EPYC).", "Our DFT code, r²SCAN single point with band energies, 2 runs (24 atoms, 32 k-points, bands at 6 k-points): 21 to 23 s each on 4 vCPUs (AMD EPYC).", "Our DFT code, r²SCAN+SOC single point with band energies (24 atoms, 18 k-points, bands at 9 k-points): 26 s on 16 vCPUs (AMD EPYC).", "Together these used 21 vCPU-minutes."]}}